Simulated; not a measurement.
{"formula": "HfV2Ga4", "space_group": "I4/mmm", "property": "Raman spectrum", "method": {"name": "harmonic modes at Γ, from force constants by displacements in r²SCAN", "program": "The DFT code, with our own scripts for the modes and their symmetries", "known_error": "In our tests on 8 metals, half of 23 measured Raman lines were met within 2.1%, but three were 13 to 15% off."}, "notes": ["The lines' areas aren't calculated.", "Scattering by magnons is left out.", "The k-points can move a metal's low modes far: in our tests a denser mesh raised one by half in one metal, and made a large imaginary one real in another.", "The values leave out spin–orbit coupling."], "caution": "Some of these results are doubtful; see the notes after them.", "structure": {"cell": {"a": 6.421, "c": 5.206}, "sites": [["Hf", "2a", 0, 0, 0], ["V", "4d", 0, 0.5, 0.25], ["Ga", "8h", 0.3031, 0.3031, 0]], "relaxed_in": "r²SCAN", "starting_structure": "a calculated one from the Materials Project"}, "values": {"lines_allowed_by_symmetry": 6, "strongest_line_cm-1": null, "strongest_line_percent_of_area": null, "strongest_line_efficiency_1e-9_per_cm_per_sr": null, "total_efficiency_1e-9_per_cm_per_sr": null, "lines": [{"frequency_cm-1": 138, "symmetry": "Eg", "kinetic_energy_and_motion": "Ga 84%, V 16%"}, {"frequency_cm-1": 147, "symmetry": "B2g", "kinetic_energy_and_motion": "Ga 100%"}, {"frequency_cm-1": 205, "symmetry": "B1g", "kinetic_energy_and_motion": "Ga 57%, V 43%"}, {"frequency_cm-1": 222, "symmetry": "A1g", "kinetic_energy_and_motion": "Ga 100%"}, {"frequency_cm-1": 288, "symmetry": "Eg", "kinetic_energy_and_motion": "V 84%, Ga 16%"}, {"frequency_cm-1": 309, "symmetry": "B1g", "kinetic_energy_and_motion": "V 57%, Ga 43%"}], "optical_modes_by_where_symmetry_allows_them": {"Raman": "A1g + 2B1g + B2g + 2Eg", "infrared": "2A2u + 3Eu", "neither Raman nor infrared": "A2g + B1u"}}, "ground_state": {"method": "r²SCAN", "program": "dft", "energy_above_hull_meV_per_atom": 0, "magnetic_order": "antiferromagnetic"}, "notes_on_the_results": {"notes": ["In r²SCAN the crystal has no gap, so any laser would be in resonance.", "A separate calculation of its harmonic spectrum, by frozen waves, found no imaginary mode at its own wavevectors.", "The remaining notes are on the crystal's structure and ground state.", "Only some starts reach its moments, and DFT often gives such a metal moments that the real one lacks, so this one's may not be real."]}, "run_times": {"this_property": ["r²SCAN finite-difference Γ-point phonons with their ground state (14 atoms, 432 k-points, spin-polarised): 12 min on 16 vCPUs (AMD EPYC)."]}}